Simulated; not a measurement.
{"formula": "Mg6Pt5Zn", "space_group": "P2/m", "property": "Bader charges", "method": {"name": "r²SCAN, with Bader's analysis of the density", "program": "our DFT code", "known_error": "In our tests on over 100 crystals, our DFT code's and VASP's mean charges of an element differed by 0.01 e in the median, and by about 0.3 e at most, in perchlorates, where our DFT code's match a calculation with all the electrons."}, "notes": ["Sites are numbered by element in the order of the structure's list, and are given only where an element's atoms differ by 0.05 e or more.", "A Bader charge is not an oxidation state: in a salt it's usually smaller, and in an alloy it also counts how the atoms share the space.", "Our own script averages the atoms' charges, and gives any maximum of the density on a bond between two like atoms of a non-metal or metalloid to those atoms.", "Electrons between the atoms, as in an electride, count as an atom's unless the density has a maximum there.", "The values leave out spin–orbit coupling."], "structure": {"cell": {"a": 4.639, "b": 5.923, "c": 6.947, "beta": 98.6}, "sites": [["Mg", "2i", 0, 0.2426, 0], ["Mg", "4o", 0.3071, 0.2476, 0.6533], ["Pt", "1d", 0.5, 0, 0], ["Pt", "2m", 0.1837, 0, 0.3252], ["Pt", "2n", 0.1878, 0.5, 0.3147], ["Zn", "1e", 0.5, 0.5, 0]], "relaxed_in": "r²SCAN", "starting_structure": "a calculated one from the Alexandria database"}, "values": {"mean_charges_e": {"Mg": 1.61, "Pt": -1.86, "Zn": -0.36}, "charges_of_unlike_sites_e": {"Pt1": -1.82, "Pt2": -1.74, "Pt3": -2.0}, "mean_basin_volumes_Å3": {"Mg": 5.3, "Pt": 27.7, "Zn": 18.4}}, "ground_state": {"method": "r²SCAN", "program": "our DFT code", "energy_above_hull_meV_per_atom": 25, "magnetic_order": "none"}, "run_times": {"this_property": ["Our DFT code, r²SCAN single point with Bader charges (12 atoms, 490 k-points): 17 s on 16 vCPUs (AMD EPYC)."]}}